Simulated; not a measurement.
{"formula": "Pd3P2S8", "space_group": "P-3m1", "property": "vacancy", "of": {"defect": "P vacancy", "ends_as": "S on P's site beside a vacancy of S", "charge": 0}, "method": {"name": "r²SCAN+rVV10 supercell, relaxed in a fixed cell", "program": "dft", "known_error": "In 25 pure metals the vacancy's energy was 0.3 eV from the measured one on average and up to 1.1 eV off, and five vacancies other than O's in compounds with a gap were 0.2 to 1.1 eV too low; no alloy or metallic compound was checked, and of magnetic compounds only two oxides, whose O vacancies were 0.3 and 0.9 eV too high."}, "notes": ["It is in a supercell of 78 atoms that repeats every 11.9 Å.", "In the compound the chemical potential of P is at most its element's, and wherever it is lower, the vacancy costs less by as much.", "Only the neutral defect was calculated, though in a crystal with a gap a charged one may cost less.", "The remaining notes are on the crystal's structure and ground state.", "The gap in r²SCAN+rVV10 is typically 20 to 30% too narrow, by our tests."], "values": {"formation_energy_with_its_atom_put_in_its_element_eV": 2.44, "the_same_with_no_atom_moved_eV": 6.27, "element_as": "black P (space group Cmce; measured enthalpies usually start from red P or else from white P, which lies higher)", "change_of_net_moment_muB": 1.0}, "structure": {"cell": {"a": 6.882, "c": 7.242}, "sites": [["Pd", "3e", 0.5, 0, 0], ["P", "2d", "1/3", "2/3", 0.3333], ["S", "2d", "1/3", "2/3", 0.5972], ["S", "6i", 0.1794, 0.8206, 0.1872]], "relaxed_in": "r²SCAN+rVV10", "starting_structure": "a measured one from the Crystallography Open Database"}, "ground_state": {"method": "r²SCAN+rVV10", "program": "dft", "energy_above_hull_meV_per_atom": 0, "magnetic_order": "none"}, "notes_on_the_results": {"notes": ["Relaxing moves the nearest atoms: 4 S by between 1.44 Å inwards and 0.23 Å outwards. One S atom moves into the empty site and leaves its own, so the defect is an antisite beside a vacancy of S. The distances that shorten by 0.4 Å or more, to under 3.6 Å, are 2 S–S from 3.49 to 2.09 Å, 1 Pd–S from 4.76 to 3.15 Å, 1 S–S from 3.49 to 2.80 Å and 2 Pd–S from 4.76 to 3.48 Å.", "The crystal's gap in r²SCAN+rVV10 is 1.69 eV, and the vacancy leaves 1.0 empty states in it, about 1.2 eV above the valence band.", "A learned potential (PET-OMat) gave DFT its first guess. It also pushed the atoms around this vacancy to look for other minima, and the lowest that it reached in that way led DFT to a higher form. Five further starting structures for DFT had a new bond or two between the vacancy's anions, or one anion moved into the empty site. One of the second kind gave the lowest form. Also relaxed: the same site from a starting structure with bonded anions, 0.39 eV higher (its largest move is S's 1.61 Å, its shortest new contact is S–S at 2.05 Å and its highest filled level lies about 0.7 eV above the valence band); the same site from a pushed guess, 0.40 eV higher (its largest move is S's 2.55 Å and its shortest new contact is S–S at 1.95 Å); the same site from its first guess, 0.72 eV higher (its largest move is S's 1.63 Å, its shortest new contact is S–S at 2.21 Å and its highest filled level lies about 1.3 eV above the valence band); the same site from a starting structure with an anion in the empty site, 1.63 eV higher."]}, "run_times": {"this_property": ["The learned potential PET-OMat, relaxations of a supercell with a vacancy (77 atoms, 1 defect position): 72 s on 16 vCPUs (AMD EPYC).", "r²SCAN+rVV10 relaxation in a fixed cell, 17 runs (3 k-points): from 25 s (78 atoms, 5 steps) to 2.5 min (77 atoms, spin-polarised, 7 steps) on 16 vCPUs (AMD EPYC), summing to 14 min.", "r²SCAN+rVV10 single point, 19 runs (77 atoms, spin-polarised): from 22 s (3 k-points) to 93 s (12 k-points) on 16 vCPUs (AMD EPYC), summing to 10 min.", "r²SCAN+rVV10 single point, 2 runs (13 atoms): 7 s (18 k-points) and 11 s (72 k-points) on 4 vCPUs (AMD EPYC).", "Together these used 6.8 vCPU-hours.", "Its runs, timed or not, include those on the perfect crystal, but not any shared ones behind its element's energy."]}}